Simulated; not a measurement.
{"formula": "NpPS4", "space_group": "I4_1/acd", "property": "effective masses", "method": {"name": "r²SCAN without spin–orbit coupling or phonons, as the bare bands' conductivity masses, averaged over each edge's carriers at 300 K", "program": "The DFT code and BoltzTraP2 26.3.1"}, "notes": ["A carrier's mass is the harmonic mean over directions.", "The distance to the next band is the least at one k-point, among the states within 0.1 eV of the edge.", "The moments are held in their order, which a real crystal may have lost at 300 K. Another order, even of nearly the same energy, can halve or double a heavy mass.", "Values are capped at 50 mₑ. A heavier mass is only rough, and the interpolation's noise can make it far too light.", "In reality an actinide's 5f bands are much changed by spin–orbit coupling and by correlation, which are left out, so the figures for any edge that is made of them are only a rough guide.", "Coordinates of k are in the reciprocal axes of the conventional cell.", "The remaining notes are on the crystal's structure and ground state.", "A partly filled 5f shell has several states in r²SCAN, and a calculation can end in one that is up to 0.1 eV per atom above the lowest, with another gap and another ranking of the magnetic orders.", "The ground state's moments on neptunium are the spins alone, without the orbital moments that spin–orbit coupling brings. The real moments on neptunium, and their order, may be quite different, or they may vanish.", "r²SCAN puts the filled 5f levels of neptunium too high and the empty ones too low, so the real gap may be much wider than r²SCAN's.", "With spin–orbit coupling a gap in r²SCAN is usually too narrow, so it needn't be nearer the real one than the gap without.", "r²SCAN can choose the wrong magnetic order, or give one to a crystal that really has none."], "caution": "Some of these results are doubtful; see the notes after them.", "structure": {"origin_choice": 2, "cell": {"a": 10.973, "c": 19.308}, "sites": [["Np", "8a", 0, 0.25, 0.375], ["Np", "8b", 0, 0.25, 0.125], ["P", "16e", 0.0369, 0, 0.25], ["S", "32g", 0.0666, 0.0026, 0.8376], ["S", "32g", 0.0922, 0.6146, 0.9976]], "relaxed_in": "r²SCAN", "starting_structure": "a measured one from the Crystallography Open Database"}, "values": {"electron_mass_mₑ": 7.5, "electron_masses_by_direction_mₑ": {"in the ab plane": 7.0, "along c": 8.8}, "electron_density_of_states_mass_mₑ": 7.8, "effective_density_of_conduction_states_at_300_K_per_cm3": 5.4e+20, "conduction_bottom_at": "near k = (0.47, 0.37, 0)", "distance_to_the_next_conduction_band_of_its_spin_eV": 0.0, "hole_mass_mₑ": "over 50", "hole_masses_by_direction_mₑ": {"in the ab plane": "over 50", "along c": 48}, "hole_density_of_states_mass_mₑ": 12, "effective_density_of_valence_states_at_300_K_per_cm3": 9.9e+20, "valence_top_at": "Γ", "distance_to_the_next_valence_band_of_its_spin_eV": 0.0}, "ground_state": {"method": "r²SCAN", "program": "dft", "energy_above_hull_meV_per_atom": 0, "magnetic_order": "antiferromagnetic"}, "notes_on_the_results": {"notes": ["The conduction band comes within 0.02 eV of its bottom at a point near k = (0.43, 0.43, 0) too.", "Holes, whose edge lies at Γ: 60 mₑ in the ab plane and 48.4 along c, with a harmonic mean of 55. Their density-of-states mass, with all bands and valleys, is 11.6 mₑ. At the edge's own wavevector, the next band of its spin lies 0.06 eV lower. Among the states within 0.1 eV of the edge, that vertical distance falls to zero.", "HSE06 puts the conduction bottom near k = (0.33, 0, 1), so the electrons' masses may differ from these.", "The gap of these bands, 1.70 eV, is well under HSE06's, 2.93, so their edges may be other states than the real ones, or have other shapes.", "The remaining notes are on the crystal's structure and ground state.", "In its magnetic order, a distortion shifts atoms by up to 0.04 Å, which is averaged out in the structure that is given.", "The ground state's band edges weren't searched for again with spin–orbit coupling, so its gap with that may be too wide."], "on_the_method": {"known_error": "We have no test on magnets or on bands as narrow as its electrons' and holes', whose masses depend strongly on the functional, and whose real carriers often hop as small polarons."}}, "run_times": {"this_property": ["r²SCAN single point with band energies, 9 runs (48 atoms, 32 k-points, spin-polarised): from 6.8 min (bands at 1 k-point) to 33 min (bands at 160 k-points) on 16 vCPUs (AMD EPYC), summing to 3.3 h.", "BoltzTraP2, band interpolation and Boltzmann transport (48 atoms, 60 bands, 248 irreducible k-points): 21 s on 4 vCPUs (AMD EPYC).", "Together these used 53 vCPU-hours."]}}